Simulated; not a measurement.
{"formula": "MgBe2Te3", "space_group": "Cc", "property": "point defect", "of": {"defect": "Mg vacancy"}, "method": {"name": "r²SCAN+rVV10 supercell at one k-point, searched from several starting structures in PBEsol, corrected for its size, and set against HSE06's band edges", "program": "VASP 6.6.1, with our DFT code for the band edges and the permittivity, and pydefect 0.10.1 for the correction", "known_error": "This sort of defect wasn't checked systematically, but donors' levels deeper than 0.1 eV were 0.4 eV from measured ones on average, and anion vacancies' 0.6 eV, and localised holes were up to 0.8 eV too deep; formation energies were 0.5 eV off for Schottky and Frenkel pairs, nearly all in halides, and a like calculation of neutral oxygen vacancies was 0.8 eV off."}, "notes": ["Charges from +2 to −2 were calculated, in a supercell of 48 atoms whose images lie 11.0 Å apart. There, at one mean-value k-point, away from Γ, VASP relaxed 36 defect structures with PBEsol, and then, with r²SCAN+rVV10, the best at each charge that the defect held. A relaxation stops, often at its first step in the second functional, once it is predicted to gain under 4 meV more in the first or 8 meV in the second, and that gain is counted. One that runs out of steps may have up to 50 meV left. The size correction (after Kumagai and Oba) uses a static permittivity of 8.2 to 8.3 by axis.", "At a charge of 0 or above, the vacancy's holes can bond the anions around it in many ways. So further starting structures brought those anions together, or moved one towards the empty site. The most promising new structures, if any, were also relaxed in r²SCAN+rVV10, and count where it finds them clearly lower. A still lower one isn't ruled out.", "The remaining notes are on the crystal's structure and ground state.", "The gap in r²SCAN+rVV10 is typically 20 to 30% too narrow, by our tests.", "With spin–orbit coupling a gap in r²SCAN+rVV10 is usually too narrow, so it needn't be nearer the real one than the gap without."], "caution": "Some of these results are doubtful; see the notes after them.", "structure": {"cell": {"a": 7.219, "b": 12.614, "c": 7.152, "beta": 108.58}, "sites": [["Mg", "4a", 0, 0.0862, 0], ["Be", "4a", 0.0011, 0.4165, 0.9937], ["Be", "4a", 0.497, 0.2427, 0.9929], ["Te", "4a", 0.3554, 0.3986, 0.0976], ["Te", "4a", 0.3602, 0.233, 0.6262], ["Te", "4a", 0.4034, 0.08, 0.1295]], "relaxed_in": "r²SCAN+rVV10", "starting_structure": "a calculated one from the Alexandria database"}, "values": {"host_band_gap_eV": 2.76, "stable_charges": [0, -1, -2], "further_charges_may_be_stable": true, "transition_levels": [{"charges": "0/-1", "above_valence_band_eV": null, "below_conduction_band_eV": null}, {"charges": "-1/-2", "above_valence_band_eV": 1.28, "below_conduction_band_eV": 1.48, "kind": "hole localised at the defect"}], "formation_energy_with_fermi_level_at_valence_band_top_eV": {"0": null, "-1": 2.15, "-2": 3.43}, "formation_energy_with_fermi_level_in_mid_gap_eV": 0.67, "growth_for_these_energies": {"favours_the_defect": "most", "chemical_potentials_from_elements_at_0_K_eV": {"Mg": -1.97}, "in_equilibrium_with": ["the phases into which the crystal would decompose, in its place", "solid MgTe from the Materials Project", "solid MgTe₂ from the Materials Project"]}, "opposite_growth": {"chemical_potentials_from_elements_at_0_K_eV": {"Mg": -1.14}, "in_equilibrium_with": ["the phases into which the crystal would decompose, in its place", "elemental Be", "solid BeTe from the Materials Project", "solid MgTe from the Materials Project"], "adds_to_formation_energy_eV": 0.83}, "unpaired_electrons": {"-1": 1, "-2": 0}}, "ground_state": {"method": "r²SCAN+rVV10", "program": "our DFT code", "energy_above_hull_meV_per_atom": 45, "magnetic_order": "none"}, "notes_on_the_results": {"notes": ["Aligned by the mean electrostatic potential, HSE06's valence-band top lies 0.28 eV below r²SCAN+rVV10's, and its conduction-band bottom 0.11 eV above r²SCAN+rVV10's, whose gap is 2.37 eV with the supercell's settings. These values leave out spin–orbit coupling, which narrows the ground state's gap by 0.26 eV. Unless it is said below, a deep level stays put while those edges move, so its depth changes by that edge's shift.", "The level (0/−1) isn't given: a further hole may well be held like the one before it, but this method can't show how deeply. At the level (−1/−2) the hole is localised on a single Te (one with 2 Be and 1 Mg neighbours). Its energy is taken from the orbital that it empties, in the distorted cell with that orbital filled, since r²SCAN would spread it out, and moves with the valence-band top from r²SCAN to HSE06. In our tests holes that spread this far over their neighbours came out 0.2 to 0.3 eV too deep in a cell of the usual size. It isn't known whether the defect can turn positive.", "At a charge of −2, its 4 nearest Te (at first 2.74 to 2.76 Å away) move about 0.2 Å inwards. At a charge of −1 the defect has the localised hole. 42% of its orbital is on one Te, with 28% in all on three more Te nearby. The first Te's 2 bonds to Be, of 2.41 Å, lengthen by 0.04 Å, and its bond to Mg, of 2.72 Å, lengthens by 0.06 Å.", "These energies put the crystal 45 meV per atom above its competing phases of other formulas, so it is taken as level with them, which narrows the chemical potentials' range or fixes them.", "The following capture's numbers are only for information, and aren't settled, since the carrier is loosely trapped, and in GaN such a one's emission came out 0.8 eV too low. At a charge of −1 the defect can capture an electron from the conduction-band bottom, which frees 1.48 eV. The atoms then move, by 2.1 amu^½ Å in mass-weighted distance, and give 0.18 eV to phonons, so the emission peaks at 1.30 eV. Of that relaxation, 0.05 eV is the correction for the cell's size, mostly for the ions' polarisation beyond it. The motion and its forces are only those within the cell. By the forces that set off that motion, the phonons' mean energy is 40 meV, and so the Huang–Rhys factor is 4.5. That makes the band 0.20 eV wide at half its height in the cold, and 0.25 eV at 300 K. The two states' parabolas cross 2.4 eV up, which is the classical barrier to capture without light. Any error in HSE06's gap passes into these energies.", "These further numbers aren't settled. A state at a charge of 0 isn't counted, since this method can't put a further, loosely held hole on the same footing as the trapped first one. If it is counted, then by r²SCAN+rVV10's own states, at +2, 0, −1 and −2, without the trapped one, (0/−1) lies 0.82 eV above the valence-band top. A carrier in a wide orbital is counted from its band edge there, and moves with it from r²SCAN to HSE06. The energy of so spread a hole depends on the cell. At its one k-point, the perfect crystal's highest filled level lies 0.10 eV below the valence-band top.", "These numbers aren't settled, and are only for information. With the Fermi level at the valence-band top, the formation energy came out at 2.07 eV or less at a charge of 0. A bound isn't a run's energy, but that of the next charge with a weakly bound carrier added.", "With the Fermi level less than 1.04 eV below the conduction-band bottom its energy is below zero, so it would form until it had pushed the Fermi level back.", "HSE06 often makes so wide a gap too narrow, by a few tenths of an eV or, in the widest, by over 2 eV, so levels may lie further from one edge or both than is given, and one just inside the true gap may be missed. The edges' error also passes into the formation energies of charged states, and of those with a shallow or localised carrier."]}, "run_times": {"this_property": ["Our DFT code, r²SCAN single point, 2 runs (12 atoms): 15 s (36 k-points) and 30 s (135 k-points) on 4 vCPUs (AMD EPYC).", "Our DFT code, r²SCAN single point with band energies (12 atoms, 36 k-points, bands at 79 k-points): 15 s on 16 vCPUs (AMD EPYC).", "Our DFT code, r²SCAN single point with band energies, 2 runs (12 atoms, 36 k-points): 17 s (bands at 8 k-points) and 21 s (bands at 20 k-points) on 4 vCPUs (AMD EPYC).", "Our DFT code, HSE06 single point with band energies (12 atoms, 36 k-points, bands at 1 k-point): 4.2 min on 16 vCPUs (Intel Xeon).", "Our DFT code, r²SCAN single point with band energies (12 atoms, 4×4×4 k-mesh, bands at 4 k-points): 16 s on 4 vCPUs (Intel Xeon 6975P-C).", "Our DFT code, r²SCAN DFPT Γ-point phonons, permittivity and Born charges with their ground state (12 atoms, 60 k-points, further k-points of its own for the field's response): 6.7 min on 4 vCPUs (Intel Xeon Platinum 8488C).", "pydefect, finite-size charge corrections, 35 runs: 1 to 3 s each on 4 vCPUs, summing to 72 s.", "Its runs, timed or not, include those on the perfect crystal, and any on an element, but not those behind its hull of competing phases."]}}